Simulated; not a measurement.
{"formula": "HoNiAl", "space_group": "P-62m", "property": "orbital make-up of the electronic states", "method": {"name": "r²SCAN, with Löwdin's projections of the states", "program": "our DFT code", "known_error": "In our tests on 61 crystals, our DFT code and VASP agreed within 0.05 eV on a centre and 1 point on a share nine times in ten, but another choice of orbitals often changes a share by 10 to 60% of itself, and typically moves a centre by 0.1 eV, or by 0.3 for an early metal's d and 0.7 for a metal's p."}, "notes": ["Our DFT code projects the states on free atoms' orbitals, made orthogonal by Löwdin's method, and our own script averages over energy, so counts and shares are approximate.", "A shell's centre is the mean energy of the middle 80% of its filled states, over all its element's atoms, and its marks are the means around their 10% and 90% points. Its count includes its share of the bonds, so a formally empty shell has one too.", "Energies are from the Fermi level, and states are counted down to −12 eV, or −17 for Ho 5d and Al 3p. A shell may have gaps between its marks, so its centre is a mean and needn't be a level. Weight in a distant band can pull a mark far out, and the centre too.", "Densities of states are of both spins, and are converged to about 5%, except beside narrow peaks and in dips. Those at the Fermi level are averaged over about 0.1 eV, so beside a steep edge they take in its tail.", "The rest of the states lies in shells that aren't named, such as most elements' outer s, or in no orbital, as between the atoms. Most metals' empty p shells aren't projected on, so their neighbours' counts and shares take in part of that weight.", "The d shell of Ho is wide enough to take in part of the neighbours' states, so its weight in the filled states and at the Fermi level can be too high.", "The remaining notes are on the crystal's structure and ground state.", "A real form can lie above another if it is made at high pressure or temperature. DFT can also misrank two forms, as r²SCAN puts rutile above anatase, and hcp Co above bcc.", "Ho is calculated as trivalent, with its 4f electrons held in the core, so their moment and levels are left out. Its PAW file is pslibrary's, regenerated with an added f projector that was set by agreement with VASP."], "caution": "The crystal's structure or ground state is in some doubt; see the notes after the results.", "values": {"filled_shells": {"Ho 5d": {"electrons_per_atom": 2.3, "centre_eV": -2.3, "lower_mark_eV": -5.0, "upper_mark_eV": -0.3}, "Ni 3d": {"electrons_per_atom": 8.9, "centre_eV": -1.97, "lower_mark_eV": -2.8, "upper_mark_eV": -1.2}, "Al 3p": {"electrons_per_atom": 2.3, "centre_eV": -2.7, "lower_mark_eV": -5.9, "upper_mark_eV": -0.4}}, "states_at_the_fermi_level_per_eV_per_atom": 0.76, "mean_states_per_eV_per_atom_in_ranges_from_the_fermi_level": {"−1.5 to 0 eV": 0.66, "−0.3 to 0 eV": 0.7, "0 to 0.3 eV": 0.69, "0 to 1.5 eV": 0.48}, "shares_at_the_fermi_level_percent": {"Ho 5d": 37, "Al 3p": 29, "Ni 3d": 22, "the rest": 12}, "states_at_the_fermi_level_per_eV_per_atom_of_its_element": {"Ho 5d": 0.84, "Ni 3d": 0.5, "Al 3p": 0.66}}, "structure": {"cell": {"a": 6.956, "c": 3.787}, "sites": [["Ho", "3f", 0.4181, 0, 0], ["Ni", "1a", 0, 0, 0], ["Ni", "2d", "1/3", "2/3", 0.5], ["Al", "3g", 0.7645, 0, 0.5]], "relaxed_in": "r²SCAN", "starting_structure": "a calculated one from the Materials Project"}, "ground_state": {"method": "r²SCAN", "program": "our DFT code", "energy_above_hull_meV_per_atom": 7, "magnetic_order_without_4f_moments": "none"}, "notes_on_the_results": {"notes": ["Within 1.5 eV of the Fermi level the density of states, per eV and atom and averaged over about 0.1 eV, is highest (1.26) at the lower end of that range. Within 1.5 eV of the Fermi level it is lowest (0.31) at +0.95 eV.", "The remaining notes are on the crystal's structure and ground state.", "The crystal lies 7 meV per atom above another structure of this formula, one built by analogy with a form of HoNiGa, in space group Pnma."]}, "run_times": {"this_property": ["Our DFT code, r²SCAN single point with density of states (9 atoms, 324 k-points, 2,057-point k-mesh for the density of states): 63 s on 4 vCPUs (AMD EPYC)."]}}